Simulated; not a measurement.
{"formula": "UAl3", "space_group": "Pm-3m", "property": "cell", "units": {"volume": "Å³ per atom", "a": "Å"}, "notes": ["A calculated cell leaves out zero-point and thermal expansion, unless its method names them.", "The starting structure is a calculated one from the Materials Project, with 4 atoms in the primitive cell.", "Each ground state has the lowest of a few collinear magnetic orders, which needn't be the real crystal's.", "A method without structure_from relaxed the crystal itself. Its time sums all of its runs on this crystal, with any search of magnetic orders. A method with structure_from starts from that ground state, whose runs its time leaves out, and so does one with relaxed_again_from, which then relaxes the crystal by its own method. Runs on elements and free atoms, which many crystals share, are mostly left out too. Machines differ, so like runs' times can differ severalfold. K-points are counted before symmetry."], "calculated": {"learned potentials": [{"method": "MACE-MPA-0 (a learned potential that was trained on PBE), at its own relaxed structure and not DFT's", "program": "UPET 0.3.1; MACE 0.3.16; ASE 3.30", "calculation": "a look by learned potentials", "values": {"volume": 19.2}, "vCPU_hours": 0.5, "longest_run": "The learned potentials MACE-MPA-0, PET-OMat and PET-OMATPES, relaxation in each (18 atoms): 55 s on 4 vCPUs (AMD EPYC)", "time_is_shared_with": ["PET-OMATPES", "PET-OMat"]}, {"method": "PET-OMat (a learned potential that was trained on PBE), at its own relaxed structure and not DFT's", "program": "UPET 0.3.1; MACE 0.3.16; ASE 3.30", "calculation": "a look by learned potentials", "values": {"volume": 19.36}, "vCPU_hours": 0.5, "longest_run": "The learned potentials MACE-MPA-0, PET-OMat and PET-OMATPES, relaxation in each (18 atoms): 55 s on 4 vCPUs (AMD EPYC)", "time_is_shared_with": ["PET-OMATPES", "MACE-MPA-0"]}, {"method": "PET-OMATPES (a learned potential that was trained on r²SCAN), at its own relaxed structure and not DFT's", "program": "UPET 0.3.1; MACE 0.3.16; ASE 3.30", "calculation": "a look by learned potentials", "values": {"volume": 19.6}, "vCPU_hours": 0.5, "longest_run": "The learned potentials MACE-MPA-0, PET-OMat and PET-OMATPES, relaxation in each (18 atoms): 55 s on 4 vCPUs (AMD EPYC)", "time_is_shared_with": ["PET-OMat", "MACE-MPA-0"]}], "the local density approximation": [{"method": "LDA", "program": "our DFT code", "values": {"volume": 18.31, "a": 4.184}, "magnetic_order": "antiferromagnetic", "vCPU_hours": 0.22, "longest_run": "Our DFT code, LDA relaxation (4 atoms, 2,916 k-points, spin-polarised, 4 steps): 41 s on 4 vCPUs (Intel Xeon)"}], "GGAs": [{"method": "AM05", "program": "VASP 6.6.1", "values": {"volume": 18.63, "a": 4.208}, "magnetic_order": "antiferromagnetic"}, {"method": "BLYP", "program": "our DFT code", "values": {"volume": 20.56, "a": 4.349}, "magnetic_order": "antiferromagnetic", "vCPU_hours": 0.2, "longest_run": "Our DFT code, BLYP single point (8 atoms, 8×8×8 k-mesh, spin-polarised): 30 s on 4 vCPUs (Intel Xeon)"}, {"method": "PBE", "program": "VASP 6.6.1", "values": {"volume": 19.51, "a": 4.273}, "magnetic_order": "antiferromagnetic"}, {"method": "PBE", "program": "our DFT code", "values": {"volume": 19.5, "a": 4.273}, "magnetic_order": "antiferromagnetic", "vCPU_hours": 0.21, "longest_run": "Our DFT code, PBE relaxation (8 atoms, 8×8×8 k-mesh, spin-polarised, 4 steps): 43 s on 4 vCPUs (Intel Xeon)"}, {"method": "PBEsol", "program": "our DFT code", "values": {"volume": 18.75, "a": 4.217}, "magnetic_order": "antiferromagnetic", "vCPU_hours": 0.25, "longest_run": "Our DFT code, PBEsol relaxation (4 atoms, 2,916 k-points, spin-polarised, 4 steps): 35 s on 4 vCPUs (AMD EPYC)"}, {"method": "PBEsol", "program": "VASP 6.6.1", "values": {"volume": 18.83, "a": 4.223}, "magnetic_order": "antiferromagnetic"}, {"method": "revPBE", "program": "our DFT code", "values": {"volume": 19.81, "a": 4.295}, "magnetic_order": "antiferromagnetic", "vCPU_hours": 0.2, "longest_run": "Our DFT code, revPBE single point (8 atoms, 8×8×8 k-mesh, spin-polarised): 27 s on 4 vCPUs (Intel Xeon)"}, {"method": "RPBE", "program": "our DFT code", "values": {"volume": 19.92, "a": 4.303}, "magnetic_order": "antiferromagnetic", "vCPU_hours": 0.24, "longest_run": "Our DFT code, RPBE single point (8 atoms, 8×8×8 k-mesh, spin-polarised): 28 s on 4 vCPUs (Intel Xeon)"}], "GGAs with dispersion forces": [{"method": "BEEF-vdW", "program": "VASP 6.6.1", "values": {"volume": 19.74, "a": 4.29}, "magnetic_order": "antiferromagnetic"}, {"method": "optB86b-vdW", "program": "VASP 6.6.1", "values": {"volume": 19.33, "a": 4.26}, "magnetic_order": "antiferromagnetic"}, {"method": "optB88-vdW", "program": "VASP 6.6.1", "values": {"volume": 19.71, "a": 4.288}, "magnetic_order": "antiferromagnetic"}, {"method": "PBE+D3", "program": "our DFT code", "values": {"volume": 18.79, "a": 4.22}, "magnetic_order": "antiferromagnetic", "vCPU_hours": 0.16, "longest_run": "Our DFT code, PBE+D3 relaxation (4 atoms, 2,916 k-points, spin-polarised, 2 steps): 28 s on 4 vCPUs (Intel Xeon)"}, {"method": "rev-vdW-DF2", "program": "VASP 6.6.1", "values": {"volume": 19.36, "a": 4.262}, "magnetic_order": "antiferromagnetic"}, {"method": "revPBE+D3", "program": "our DFT code", "values": {"volume": 18.48, "a": 4.197}, "magnetic_order": "antiferromagnetic", "vCPU_hours": 0.17, "longest_run": "Our DFT code, revPBE+D3 relaxation (4 atoms, 2,916 k-points, spin-polarised, 4 steps): 40 s on 4 vCPUs (Intel Xeon)"}, {"method": "rVV10", "program": "VASP 6.6.1", "values": {"volume": 19.69, "a": 4.287}, "magnetic_order": "antiferromagnetic"}, {"method": "vdW-DF-cx", "program": "VASP 6.6.1", "values": {"volume": 19.13, "a": 4.246}, "magnetic_order": "antiferromagnetic"}, {"method": "vdW-DF2", "program": "VASP 6.6.1", "values": {"volume": 21.0, "a": 4.379}, "magnetic_order": "antiferromagnetic"}, {"method": "vdW-DF3-opt2", "program": "VASP 6.6.1", "values": {"volume": 19.28, "a": 4.257}, "magnetic_order": "antiferromagnetic"}], "meta-GGAs": [{"method": "LAK", "program": "VASP 6.6.1", "values": {"volume": 20.06, "a": 4.313}, "magnetic_order": "antiferromagnetic"}, {"method": "MS2", "program": "VASP 6.6.1", "notes": ["In our tests on magnetic metals, MS2's runs in VASP on one structure settled in states up to 0.17 eV per atom apart."], "values": {"volume": 19.04, "a": 4.239}, "magnetic_order": "antiferromagnetic"}, {"method": "revTPSS", "program": "VASP 6.6.1", "values": {"volume": 19.04, "a": 4.239}, "magnetic_order": "antiferromagnetic"}, {"method": "r²SCAN", "program": "our DFT code", "values": {"volume": 19.71, "a": 4.288}, "magnetic_order": "antiferromagnetic", "vCPU_hours": 0.32, "longest_run": "Our DFT code, r²SCAN single point (8 atoms, 8×8×8 k-mesh, spin-polarised): 44 s on 4 vCPUs (Intel Xeon)"}, {"method": "r²SCAN", "program": "VASP 6.6.1", "values": {"volume": 19.62, "a": 4.282}, "magnetic_order": "antiferromagnetic"}, {"method": "r²SCAN+D3", "program": "our DFT code", "values": {"volume": 19.36, "a": 4.262}, "magnetic_order": "antiferromagnetic", "vCPU_hours": 0.25, "longest_run": "Our DFT code, r²SCAN+D3 single point (8 atoms, 8×8×8 k-mesh, spin-polarised): 41 s on 4 vCPUs (Intel Xeon)"}, {"method": "r²SCAN+D4", "program": "our DFT code", "values": {"volume": 19.48, "a": 4.271}, "magnetic_order": "antiferromagnetic", "vCPU_hours": 0.25, "longest_run": "Our DFT code, r²SCAN+D4 single point (8 atoms, 8×8×8 k-mesh, spin-polarised): 44 s on 4 vCPUs (Intel Xeon)"}, {"method": "r²SCAN+rVV10", "program": "our DFT code", "values": {"volume": 19.55, "a": 4.276}, "magnetic_order": "antiferromagnetic", "vCPU_hours": 0.39, "longest_run": "Our DFT code, r²SCAN+rVV10 relaxation (4 atoms, 500 k-points, spin-polarised, 5 steps): 46 s on 4 vCPUs (Intel Xeon)"}, {"method": "r²SCAN-L", "program": "VASP 6.6.1", "values": {"volume": 20.22, "a": 4.324}, "magnetic_order": "antiferromagnetic"}], "hybrid functionals": [{"method": "B3LYP", "program": "our DFT code", "values": {"volume": 20.56, "a": 4.349}, "magnetic_order": "antiferromagnetic", "vCPU_hours": 2.6, "longest_run": "Our DFT code, B3LYP relaxation (8 atoms, 5×5×5 k-mesh, spin-polarised, 4 steps): 3.2 min on 16 vCPUs (Intel Xeon)"}, {"method": "HSE06", "program": "our DFT code", "values": {"volume": 19.73, "a": 4.29}, "magnetic_order": "antiferromagnetic", "vCPU_hours": 1.9, "longest_run": "Our DFT code, HSE06 relaxation (8 atoms, 5×5×5 k-mesh, spin-polarised, 4 steps): 2.1 min on 16 vCPUs (Intel Xeon)"}, {"method": "HSE06+D3", "program": "our DFT code", "values": {"volume": 18.73, "a": 4.215}, "magnetic_order": "antiferromagnetic", "vCPU_hours": 1.9, "longest_run": "Our DFT code, HSE06+D3 relaxation (8 atoms, 5×5×5 k-mesh, spin-polarised, 5 steps): 99 s on 16 vCPUs (AMD EPYC)"}, {"method": "HSEsol", "program": "our DFT code", "values": {"volume": 19.36, "a": 4.262}, "magnetic_order": "antiferromagnetic", "vCPU_hours": 1.8, "longest_run": "Our DFT code, HSEsol relaxation (8 atoms, 5×5×5 k-mesh, spin-polarised, 4 steps): 88 s on 16 vCPUs (AMD EPYC)"}, {"method": "PBE0", "program": "our DFT code", "values": {"volume": 19.71, "a": 4.288}, "magnetic_order": "antiferromagnetic", "vCPU_hours": 3.4, "longest_run": "Our DFT code, PBE0 relaxation (4 atoms, 250 k-points, spin-polarised, 4 steps): 6.0 min on 16 vCPUs (Intel Xeon)"}, {"method": "r²SCAN0", "program": "our DFT code", "values": {"volume": 19.71, "a": 4.288}, "magnetic_order": "antiferromagnetic", "vCPU_hours": 2.2, "longest_run": "Our DFT code, r²SCAN0 relaxation (4 atoms, 250 k-points, spin-polarised, 4 steps): 2.0 min on 16 vCPUs (AMD EPYC)"}, {"method": "r²SCANh", "program": "our DFT code", "values": {"volume": 19.68, "a": 4.286}, "magnetic_order": "antiferromagnetic", "vCPU_hours": 1.8, "longest_run": "Our DFT code, r²SCANh relaxation (8 atoms, 5×5×5 k-mesh, spin-polarised, 4 steps): 2.2 min on 16 vCPUs (Intel Xeon)"}]}, "without_a_value": [{"methods": ["OFR2 in VASP"], "why": "It gave no result. The electrons settled in another state when the bands were calculated."}, {"methods": ["r²SCAN in ABINIT"], "why": "Our set-up doesn't run it."}]}